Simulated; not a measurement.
{"formula": "Ni2NbAl", "space_group": "P6_3/mmc", "property": "Bader charges", "method": {"name": "r²SCAN, with Bader's analysis of the density", "program": "our DFT code", "known_error": "In our tests on over 100 crystals, our DFT code's and VASP's mean charges of an element differed by 0.01 e in the median, and by about 0.3 e at most, in perchlorates, where our DFT code's match a calculation with all the electrons."}, "notes": ["A Bader charge is not an oxidation state: in a salt it's usually smaller, and in an alloy it also counts how the atoms share the space.", "Our own script averages the atoms' charges, and gives any maximum of the density on a bond between two like atoms of a non-metal or metalloid to those atoms.", "Electrons between the atoms, as in an electride, count as an atom's unless the density has a maximum there."], "caution": "The crystal's structure or ground state is in some doubt; see the notes after the results.", "structure": {"cell": {"a": 4.018, "c": 7.67}, "sites": [["Ni", "4f", "1/3", "2/3", 0.5855], ["Nb", "2c", "1/3", "2/3", 0.25], ["Al", "2a", 0, 0, 0]], "relaxed_in": "r²SCAN", "starting_structure": "a calculated one from the Alexandria database"}, "values": {"mean_charges_e": {"Ni": -1.54, "Nb": 1.24, "Al": 1.84}, "mean_basin_volumes_Å3": {"Ni": 16.6, "Nb": 14.0, "Al": 6.5}}, "ground_state": {"method": "r²SCAN", "program": "our DFT code", "energy_above_hull_meV_per_atom": 0, "magnetic_order": "ferromagnetic", "kind_of_order_is_decided_in_this_method": false}, "notes_on_the_results": {"notes": ["The remaining notes are on the crystal's structure and ground state.", "DFT often gives a metal weak moments that the real one lacks, so this one's may not be real."]}, "run_times": {"this_property": ["Our DFT code, r²SCAN single point with Bader charges (8 atoms, 1,008 k-points, spin-polarised): 2.3 min on 4 vCPUs (Intel Xeon)."]}}